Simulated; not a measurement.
{"title": "Ligand's decomposition on a metal, on bare Co(0001): first OH is adsorbed alone; and in this step it breaks at its O–H bond", "sort": "ligand's decomposition on a metal", "process": "Steps of this sort occur in chemical vapour and atomic layer deposition. These molecules and this surface are one of many combinations that were calculated for comparison, and need not be a working process.", "equation": "OH* → O* + H*", "notation": "A star marks what is bound to the surface.", "surface": "bare Co(0001), carrying the product of H₂O → OH* + H", "molecules": ["H₂O, water"], "series": [{"series": "on several surfaces: first OH is adsorbed alone; and in this step it breaks at its O–H bond", "what_changes": "the surface", "here": "bare Co(0001)"}], "method": {"slab": "The slab was cut from the bulk crystal, with 4 atomic layers. The lowest 2 are held at the bulk's places. The cell has r²SCAN+rVV10's own lattice constants. For this record DFT relaxed all but the 32 held atoms of the slab's 66 (Co₆₄HO), in a periodic cell of 9.85 by 9.85 Å at 120° (0.84 nm²) that is 20 Å high.", "dft": "Plane-wave PAW DFT in our DFT code, with a cutoff of 540 eV (around which the plane waves fade out), a 3×3 mesh of k-points shifted from Γ by 0.5 and 0.5 of a step, Gaussian smearing of 0.2 eV and a dipole correction. Structures were converged on r²SCAN+rVV10's own forces, to 0.03 eV/Å unless a doubt says otherwise, by our optimiser, in which a learned potential only chooses the next point. Each energy is then a single point with a search for lower electronic states, magnetic ones included. That search keeps the metal's magnetic order.", "search": "Paths were searched with the potential PET-MAD (PET-MAD-S 1.6, learned from r²SCAN without spin), with D3(BJ) added. From 3 choices of reacting atoms it relaxed 193 poses with the bonds half made, tried to climb from 5 of them to saddles, and drove the bonds from 20 other starts, and found 25 paths, repeats included. A second learned potential made 123 further searches for saddles. 5 of the lowest paths were then tried in DFT. The record gives one that runs downhill from the gas if there is one, and otherwise the lowest, preferring those without side reactions. Each saddle has a negative curvature in DFT, and was followed down on both sides. A lower path, or another reaction altogether, may exist.", "zero_point_terms": "They are harmonic, from the vibrations of 5 atoms at and around the reacting bonds, with all the others held. Each is for r²SCAN+rVV10's own states, and needn't suit a method whose value is between others."}, "known_errors": ["This sort of step hasn't been checked against measurements. Where 17 of our saddles' energies from the gas were set against experiments, mostly for small molecules on silicon and metals, r²SCAN+rVV10 was off by 0.38 eV on average (70% of their mean size), and too low in 16. On the same structures the error was 0.30 eV (55%) in rev-vdW-DF2, 0.28 eV (51%) in RPBE.", "In 97 random steps of this kind, searched with one potential, a second search with twice the tries found a path more than 0.1 eV lower, or one with no barrier, in 16, where barriers averaged 0.9 eV. Three slower ones hadn't ended, and neither search can find a mechanism that wasn't among its routes.", "On our structures, mostly of non-metals, VASP's single points repeated 133 of r²SCAN+rVV10's barriers to 0.008 eV on average (1% of their mean size), and 159 reaction energies to 0.012 eV (1%). A finer k-mesh moved such values by under 0.01 eV on average (under 1%), and by 0.17 eV at most.", "Energies are electronic ones, extrapolated to no smearing, with no zero-point, thermal or entropy terms and no spin–orbit coupling. They hold for this slab and coverage, and the slab's size wasn't varied for this case."], "reacting_bonds": {"site_and_mechanism": "with the ligand's H brought to a Co atom bonded to nine Co and one O", "bonds_to_break": ["O65–H66"], "pairs_that_the_search_drew_together": ["H66–Co53"], "bonds_free_to_break_or_stay": ["O65–Co52", "O65–Co53", "O65–Co56"]}, "outcome": "One saddle was found on the path.", "values": [{"quantity": "barrier", "definition": "The energy of the saddle less that of the surface before the step.", "eV": {"r²SCAN+rVV10": 1.15, "rev-vdW-DF2": 0.99, "RPBE": 1.02}, "agreement": "The slab's 2 methods with dispersion span 0.16 eV, or 14% of r²SCAN+rVV10's value.", "zero_point_term_to_add_eV": {"r²SCAN+rVV10": -0.18}}, {"quantity": "reverse barrier", "definition": "The energy of the saddle less that of the path's end.", "eV": {"r²SCAN+rVV10": 1.17, "rev-vdW-DF2": 1.13, "RPBE": 1.08}, "agreement": "The slab's 2 methods with dispersion span 0.04 eV, or 3% of r²SCAN+rVV10's value.", "zero_point_term_to_add_eV": {"r²SCAN+rVV10": -0.08}}, {"quantity": "reaction energy", "definition": "The energy of the path's end less that of the surface before the step. It's negative where the step releases energy. The product is the minimum in which this path ends, and may not be the lowest.", "eV": {"r²SCAN+rVV10": -0.01, "rev-vdW-DF2": -0.14, "RPBE": -0.06}, "agreement": "The slab's 2 methods with dispersion agree on the sign, and span 0.13 eV.", "zero_point_term_to_add_eV": {"r²SCAN+rVV10": -0.1}}], "rate_constants": {"about": "log₁₀ of rates in s⁻¹ over one saddle at one site, by harmonic transition-state theory. Each takes its method's energies, and r²SCAN+rVV10's quantum vibrations of the atoms that the zero-point terms cover, with those under 50 cm⁻¹ raised to that. The spread is that of the methods with dispersion. It isn't the whole error, since tunnelling, other paths, anharmonic motion and the other atoms' entropy are left out. None is given where a barrier is too low for the theory, or from a molecule that the method binds by under 3kT. They haven't been checked against measurements, and aren't rates of growth or etching.", "tables": [{"of": "From the surface before the step over the saddle.", "rates": [{"celsius": 100, "log10_per_second": {"r²SCAN+rVV10": -0.5, "rev-vdW-DF2": 1.6, "RPBE": 1.3}, "spread_in_decades": 2.1}, {"celsius": 200, "log10_per_second": {"r²SCAN+rVV10": 2.3, "rev-vdW-DF2": 4.0, "RPBE": 3.8}, "spread_in_decades": 1.7}, {"celsius": 300, "log10_per_second": {"r²SCAN+rVV10": 4.2, "rev-vdW-DF2": 5.6, "RPBE": 5.3}, "spread_in_decades": 1.4}, {"celsius": 400, "log10_per_second": {"r²SCAN+rVV10": 5.5, "rev-vdW-DF2": 6.7, "RPBE": 6.5}, "spread_in_decades": 1.2}]}, {"of": "Backwards from the path's end over the saddle.", "rates": [{"celsius": 100, "log10_per_second": {"r²SCAN+rVV10": -1.7, "rev-vdW-DF2": -1.3, "RPBE": -0.6}, "spread_in_decades": 0.4}, {"celsius": 200, "log10_per_second": {"r²SCAN+rVV10": 1.5, "rev-vdW-DF2": 1.8, "RPBE": 2.4}, "spread_in_decades": 0.3}, {"celsius": 300, "log10_per_second": {"r²SCAN+rVV10": 3.5, "rev-vdW-DF2": 3.9, "RPBE": 4.3}, "spread_in_decades": 0.4}, {"celsius": 400, "log10_per_second": {"r²SCAN+rVV10": 5.0, "rev-vdW-DF2": 5.3, "RPBE": 5.7}, "spread_in_decades": 0.3}]}]}, "notes": ["A separate search over sites and conformers found no product of this equation alone that lies more than 0.05 eV below this path's."], "states": {"about": "All of these are r²SCAN+rVV10's, unless a key names another method. An atom's number is its place in the cell, and a bonded neighbour is any atom within about 1.3 times the sum of the covalent radii, which at a saddle can be a mere contact. Energies count from the surface before the step, with any arriving gas far away. An imaginary wavenumber is from DFT's curvature along a direction that the optimiser's model gave, so its size is a lower limit. Stiff vibrations are the harmonic ones above 1300 cm⁻¹, of the atoms around the reacting bonds alone. Atoms' moments are Hirshfeld's. A d band's centre is taken from 10 eV below the Fermi level to 5 eV above. The dipole is the whole cell's, and is positive where its positive end is on top.", "in_order": [{"state": "the surface before the step", "is": "a minimum", "energy_eV": 0.0, "lengths_Å": {"O65–H66": 0.96, "H66–Co53": 2.72, "O65–Co52": 1.98, "O65–Co53": 1.99, "O65–Co56": 1.99}, "stiff_vibrations_per_cm": [3807], "bonded_neighbours_Å": {"Co52": "O65 1.98, 9 Co at 2.42 to 2.57", "Co53": "O65 1.99, 9 Co at 2.41 to 2.57", "Co56": "O65 1.99, 9 Co at 2.41 to 2.57", "O65": "H66 0.96, Co52 1.98, Co53 1.99, Co56 1.99", "H66": "O65 0.96"}, "bader_charges_e": {"Co52": 0.19, "Co53": 0.2, "Co56": 0.2, "O65": -1.23, "H66": 0.61}, "moments_muB": {"cell": 114.95, "Co52": 1.84, "Co53": 1.84, "Co56": 1.85, "O65": 0.1, "H66": 0.01}, "work_function_eV": 4.56, "d_band_centres_from_the_fermi_level_eV": {"Co52": -1.77, "Co53": -1.77, "Co56": -1.77}, "cell's_moment_by_method_muB": {"r²SCAN+rVV10": 114.9, "rev-vdW-DF2": 106.7, "RPBE": 107.7}, "dipole_e_Å": 0.28}, {"state": "the path's start", "is": "a minimum", "energy_eV": 0.0, "lengths_Å": {"O65–H66": 0.96, "H66–Co53": 2.72, "O65–Co52": 1.98, "O65–Co53": 1.99, "O65–Co56": 1.99}}, {"state": "the saddle", "is": "a saddle", "energy_eV": 1.15, "lengths_Å": {"O65–H66": 1.35, "H66–Co53": 1.8, "O65–Co52": 1.92, "O65–Co53": 1.96, "O65–Co56": 1.96}, "imaginary_wavenumber_per_cm": 1264, "bonded_neighbours_Å": {"Co52": "O65 1.92, 9 Co at 2.45 to 2.52", "Co53": "H66 1.80, O65 1.96, 9 Co at 2.40 to 2.61", "Co56": "H66 1.82, O65 1.96, 9 Co at 2.40 to 2.61", "O65": "Co52 1.92, Co53 1.96, Co56 1.96", "H66": "Co53 1.80, Co56 1.82"}, "bader_charges_e": {"Co52": 0.24, "Co53": 0.21, "Co56": 0.22, "O65": -1.0, "H66": 0.1}, "moments_muB": {"cell": 114.8, "Co52": 1.83, "Co53": 1.77, "Co56": 1.78, "O65": 0.1, "H66": -0.04}, "work_function_eV": 5.25, "dipole_e_Å": -0.04}, {"state": "the path's end", "is": "a minimum", "energy_eV": -0.01, "lengths_Å": {"O65–H66": 2.7, "H66–Co53": 1.8, "O65–Co52": 1.83, "O65–Co53": 1.89, "O65–Co56": 1.85}, "bonded_neighbours_Å": {"Co52": "O65 1.83, 9 Co at 2.42 to 2.56", "Co53": "H66 1.80, O65 1.89, 9 Co at 2.44 to 2.56", "Co56": "O65 1.85, 9 Co at 2.42 to 2.56", "O65": "Co52 1.83, Co56 1.85, Co53 1.89", "H66": "Co58 1.68, Co57 1.77, Co53 1.80"}, "bader_charges_e": {"Co52": 0.26, "Co53": 0.35, "Co56": 0.27, "O65": -1.01, "H66": -0.34}, "moments_muB": {"cell": 114.96, "Co52": 1.81, "Co53": 1.83, "Co56": 1.83, "O65": 0.23, "H66": 0.0}, "work_function_eV": 5.27, "dipole_e_Å": -0.06, "other_bonds_since_the_reactants": "Co57–H66 and Co58–H66 formed"}]}, "structures": {"about": "Positions in Å of the reacting groups and the atoms that hold them, with the vacuum along +z. The slab is periodic in its plane, so two bonded atoms may be printed a cell apart. The minima and saddles are r²SCAN+rVV10's.", "the path's start": "Co52 -2.52 7.08 12.07; Co53 -1.24 9.31 12.07; Co56 0.05 7.08 12.07; Co57 1.26 9.27 11.97; Co58 0.00 11.38 11.98; O65 -1.24 7.82 13.39; H66 -1.23 7.83 14.35", "the saddle": "Co52 -2.48 7.11 12.08; Co53 -1.26 9.32 12.04; Co56 0.05 7.06 12.04; Co57 1.24 9.25 12.03; Co58 0.00 11.40 11.98; O65 -1.21 7.83 13.32; H66 -0.07 8.51 13.13", "the path's end": "Co52 -2.52 7.09 12.06; Co53 -1.24 9.29 12.12; Co56 0.04 7.07 12.07; Co57 1.27 9.27 12.00; Co58 0.00 11.40 12.00; O65 -1.25 7.74 13.21; H66 0.10 10.08 13.05"}, "run_times": ["search for the lowest product with the learned potential PET-MAD and D3(BJ), 2 runs (66 to 67 atoms): 175 to 245 s each on 16 vCPUs (AMD EPYC).", "first guesses at the step's saddles with the learned potential PET-MAD and D3(BJ), 2 runs (66 to 67 atoms): 182 to 374 s each on 16 vCPUs (AMD EPYC).", "relaxations with a learned potential, and not DFT, 2 runs (66 atoms): 14 to 22 s each on one shared H100.", "checks of the proposed structures with the learned potential PET-MAD and D3(BJ), 3 runs (66 to 67 atoms): 17 to 48 s each on 8 vCPUs (AMD EPYC, Intel Xeon).", "r²SCAN+rVV10 relaxation in our DFT code, with the learned potential PET-OMat choosing the steps (64 atoms): 452 s on 16 vCPUs (AMD EPYC).", "r²SCAN+rVV10 single point in our DFT code, with a search for lower electronic states, 12 runs (64 to 66 atoms): 257 to 890 s each on 16 vCPUs (AMD EPYC, Intel Xeon, Intel Xeon 6975P-C).", "r²SCAN+rVV10 relaxation of a molecule in our DFT code, with the learned potential PET-MAD choosing the steps (3 atoms): 12 s on 8 vCPUs (AMD EPYC).", "r²SCAN+rVV10 single point of a molecule in our DFT code, with a search for lower electronic states (3 atoms): 15 s on 8 vCPUs (AMD EPYC).", "r²SCAN+rVV10 relaxation in our DFT code, with the learned potential PET-MAD choosing the steps, 8 runs (66 atoms): 280 to 1,892 s each on 16 vCPUs (AMD EPYC, Intel Xeon).", "search for the step's paths with the learned potential PET-MAD and D3(BJ) (66 atoms): 1,011 s on 16 vCPUs (AMD EPYC).", "searches for saddles and their ends with a learned potential, and not DFT, 3 runs (66 atoms): 3 to 43 s each on one shared H100.", "turning groups about their bonds, with no energies: 1 s on 4 vCPUs (Intel Xeon).", "r²SCAN+rVV10 search for saddles and their ends in our DFT code, with the learned potential PET-MAD choosing the steps (66 atoms): 6,638 s on 16 vCPUs (Intel Xeon).", "rev-vdW-DF2 single point in our DFT code, with a search for lower electronic states (66 atoms): 194 s on 16 vCPUs (Intel Xeon 6975P-C).", "RPBE single point in our DFT code, with a search for lower electronic states (66 atoms): 197 s on 16 vCPUs (AMD EPYC 9755).", "rev-vdW-DF2 single points on 2 structures in our DFT code, with a search for lower electronic states (66 atoms): 466 s on 16 vCPUs (Intel Xeon).", "RPBE single points on 2 structures in our DFT code, with a search for lower electronic states (66 atoms): 407 s on 16 vCPUs (AMD EPYC 9755).", "r²SCAN+rVV10 force constants by finite differences in our DFT code, 3 runs (66 atoms): 1,507 to 2,913 s each on 16 vCPUs (Intel Xeon)."]}